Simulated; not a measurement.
{"formula": "HfPtCu", "space_group": "I4mm", "property": "orbital make-up of the electronic states", "method": {"name": "r²SCAN, with Löwdin's projections of the states", "program": "our DFT code", "known_error": "In our tests on 61 crystals, our DFT code and VASP agreed within 0.05 eV on a centre and 1 point on a share nine times in ten, but another choice of orbitals often changes a share by 10 to 60% of itself, and typically moves a centre by 0.1 eV, or by 0.3 for an early metal's d and 0.7 for a metal's p."}, "notes": ["Our DFT code projects the states on free atoms' orbitals, made orthogonal by Löwdin's method, and our own script averages over energy, so counts and shares are approximate.", "A shell's centre is the mean energy of the middle 80% of its filled states, over all its element's atoms, and its marks are the means around their 10% and 90% points. Its count includes its share of the bonds, so a formally empty shell has one too.", "Energies are from the Fermi level, and states are counted down to −12 eV, or −17 for Hf 5d. A shell may have gaps between its marks, so its centre is a mean and needn't be a level. Weight in a distant band can pull a mark far out, and the centre too.", "Densities of states are of both spins, and are converged to about 5%, except beside narrow peaks and in dips. Those at the Fermi level are averaged over about 0.1 eV, so beside a steep edge they take in its tail.", "The rest of the states lies in shells that aren't named, such as most elements' outer s, or in no orbital, as between the atoms. Most metals' empty p shells aren't projected on, so their neighbours' counts and shares take in part of that weight.", "These states are calculated without spin–orbit coupling, which would split Hf 5d and Pt 5d."], "values": {"filled_shells": {"Hf 5d": {"electrons_per_atom": 3.1, "centre_eV": -3.24, "lower_mark_eV": -5.8, "upper_mark_eV": -0.7}, "Pt 5d": {"electrons_per_atom": 8.9, "centre_eV": -3.95, "lower_mark_eV": -5.5, "upper_mark_eV": -2.1}, "Cu 3d": {"electrons_per_atom": 9.7, "centre_eV": -3.35, "lower_mark_eV": -4.7, "upper_mark_eV": -2.4}}, "states_at_the_fermi_level_per_eV_per_atom": 0.33, "mean_states_per_eV_per_atom_in_ranges_from_the_fermi_level": {"−1.5 to 0 eV": 0.4, "−0.3 to 0 eV": 0.31, "0 to 0.3 eV": 0.36, "0 to 1.5 eV": 0.44}, "shares_at_the_fermi_level_percent": {"Hf 5d": 49, "Pt 5d": 15, "Cu 3d": 3, "the rest": 33}, "states_at_the_fermi_level_per_eV_per_atom_of_its_element": {"Hf 5d": 0.47, "Pt 5d": 0.15, "Cu 3d": 0.03}}, "structure": {"cell": {"a": 3.411, "c": 8.302}, "sites": [["Hf", "2a", 0, 0, 0], ["Pt", "2a", 0, 0, 0.3389], ["Cu", "2a", 0, 0, 0.6709]], "relaxed_in": "r²SCAN", "starting_structure": "a calculated one from the Open Quantum Materials Database"}, "ground_state": {"method": "r²SCAN", "program": "our DFT code", "energy_above_hull_meV_per_atom": 37, "magnetic_order": "none"}, "notes_on_the_results": {"notes": ["Within 1.5 eV of the Fermi level the density of states, per eV and atom and averaged over about 0.1 eV, is highest (0.98) at +1.35 eV. Within 1.5 eV of the Fermi level it is lowest (0.25) at +0.65 eV.", "The remaining notes are on the crystal's structure and ground state.", "The crystal lies 37 meV per atom above another structure of this formula, one built by analogy with a form of HfCoCu, in space group Cmcm."]}, "run_times": {"this_property": ["Our DFT code, r²SCAN single point with density of states (3 atoms, 11×11×11 k-mesh, 21×21×21 k-mesh for the density of states): 44 s on 4 vCPUs (Intel Xeon)."]}}